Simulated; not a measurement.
{"formula": "BaSi7N10", "space_group": "Pc", "property": "relaxed structure and formation energy", "method": {"name": "r²SCAN", "program": "dft", "known_error": "On compounds other than oxides and halides in our tests, it missed measured formation enthalpies by 0.06 eV per atom and volumes by 1.6% on average. Its competing phases and elements may have used one too. Put on one zero, their energies agreed within 0.13 meV per atom in nine of ten, but about one magnetic run in fifty ended in another state."}, "notes": ["A learned potential took the relaxation's first steps, and DFT finished it. No distortion of lower symmetry was looked for, except any that an order of spins or orbitals brings, so the crystal may be unstable against one.", "The hull is built from a list of measured and predicted phases of these elements, in the same method. Most of those were relaxed by a learned potential and then loosely by DFT, which in a few left the potential's cell as it was.", "A label such as Si1 counts that element's sites, in the structure's order.", "The formation energy is relative to bcc Ba, diamond Si and N₂ molecules.", "Our list of phases has no other structure of this formula, so none was compared.", "The gap in r²SCAN is typically 20 to 30% too narrow, by our tests."], "values": {"formation_energy_eV_per_atom": -1.343, "energy_above_hull_meV_per_atom": 0, "cohesive_energy_eV_per_atom": 5.93, "band_gap_eV": 4.48, "gap_is_direct": false, "least_direct_gap_eV": 4.69, "density_g_per_cm3": 3.69, "volume_Å3_per_atom": 11.85, "magnetic_order": "none", "dimensions_of_bonding": 3, "is_polar": true, "nearest_neighbours_Å": {"Si–N": 1.66, "Ba–N": 2.88}, "neighbours": {"Ba": "13 N at 2.88 to 3.53 Å [2 more N at 3.96 to 4.07 Å]", "Si1, Si2, Si4, Si6 and Si7": "4 N at 1.67 to 1.79 Å [SiN₄ tetrahedron, angles 101 to 118°]", "Si3 and Si5": "4 N at 1.66 to 1.78 Å and 1 Si at 2.50 Å [SiN₄, with angles of 89 to 123°]", "N1 and N6": "3 Si at 1.73 to 1.79 Å and 2 Ba at 3.29 to 3.53 Å", "N2": "2 Si at 1.66 and 1.67 Å (150° apart) and 2 Ba at 2.95 and 3.23 Å", "N3, N4, N7 and N10": "3 Si at 1.69 to 1.78 Å and 1 Ba at 3.06 to 3.41 Å", "N5": "3 Si (2 at 1.72 and 1 at 1.73 Å)", "N8": "3 Si (1 at 1.72, 1 at 1.73 and 1 at 1.76 Å) and 1 Ba at 3.47 Å", "N9": "2 Si at 1.66 and 1.68 Å (139° apart) and 2 Ba at 2.88 and 3.27 Å"}, "shortest_distances_of_other_pairs_Å": {"Ba–Si": 3.56}, "lowest_mixture_of_other_formulas": [{"formula": "Si3N4", "space_group": "P6_3/m", "share_of_atoms": 0.583, "formation_energy_eV_per_atom": -1.283, "structure_is_from": "the Materials Project"}, {"formula": "Ba2Si5N8", "space_group": "Pmn2_1", "share_of_atoms": 0.417, "formation_energy_eV_per_atom": -1.373, "structure_is_from": "the Materials Project"}], "energy_above_that_mixture_meV_per_atom": -23}, "structure": {"cell": {"a": 6.873, "b": 6.718, "c": 9.626, "beta": 106.22}, "sites": [["Ba", "2a", 0.0003, 0.0947, 0.0009], ["Si", "2a", 0.1103, 0.3759, 0.3648], ["Si", "2a", 0.2932, 0.3655, 0.6798], ["Si", "2a", 0.4202, 0.0269, 0.3442], ["Si", "2a", 0.476, 0.3713, 0.9851], ["Si", "2a", 0.603, 0.0276, 0.6563], ["Si", "2a", 0.6635, 0.3814, 0.2888], ["Si", "2a", 0.8508, 0.3939, 0.5996], ["N", "2a", 0.0718, 0.3885, 0.5407], ["N", "2a", 0.2154, 0.159, 0.3417], ["N", "2a", 0.2559, 0.4156, 0.8487], ["N", "2a", 0.3913, 0.1324, 0.6963], ["N", "2a", 0.4616, 0.4629, 0.1487], ["N", "2a", 0.5137, 0.1171, 0.0003], ["N", "2a", 0.6379, 0.1307, 0.307], ["N", "2a", 0.6744, 0.4996, 0.9486], ["N", "2a", 0.8009, 0.1678, 0.6546], ["N", "2a", 0.881, 0.4223, 0.2352]], "relaxed_in": "r²SCAN", "before_relaxation": {"source": "a calculated one from the Materials Project", "space_group": "Pc", "cell": {"a": 6.876, "b": 6.722, "c": 9.627, "beta": 106.24}, "sites": [["Ba", "2a", 0, 0.0966, 0], ["Si", "2a", 0.1104, 0.376, 0.3649], ["Si", "2a", 0.2932, 0.3655, 0.6798], ["Si", "2a", 0.4202, 0.027, 0.3443], ["Si", "2a", 0.4761, 0.3712, 0.9851], ["Si", "2a", 0.6026, 0.0277, 0.6563], ["Si", "2a", 0.6634, 0.3814, 0.2888], ["Si", "2a", 0.8508, 0.394, 0.5998], ["N", "2a", 0.0717, 0.3887, 0.5408], ["N", "2a", 0.216, 0.1596, 0.3419], ["N", "2a", 0.2561, 0.4157, 0.8487], ["N", "2a", 0.3914, 0.1327, 0.6966], ["N", "2a", 0.4616, 0.463, 0.1486], ["N", "2a", 0.5137, 0.1171, 0.0003], ["N", "2a", 0.6375, 0.131, 0.3068], ["N", "2a", 0.6745, 0.4996, 0.9486], ["N", "2a", 0.8002, 0.1684, 0.655], ["N", "2a", 0.881, 0.4225, 0.2354]]}}, "notes_on_the_results": {"notes": ["Through its 13 N, Ba shares a face with 1 Si, edges with 2 Ba and 13 Si, and corners with 4 Ba and 6 Si. Through its 4 N, each Si shares a face with 0 to 1 Ba, edges with 0 to 3 Ba and 0 to 1 Si, and corners with 0 to 3 Ba and 5 to 8 Si (Si–N–Si 110 to 150°).", "The relaxed crystal is itself among the listed phases, one from the Materials Project, and the Materials Project or the COD lists a sample in its space group.", "No moments survive from a start with parallel spins.", "The band gap is indirect, from the zone-boundary point k = (0.5, 0.5, 0) to Γ. The least direct gap lies at Γ. Here k is in the reciprocal axes of the conventional cell."]}, "run_times": {"relaxation_and_ground_state": ["The learned potential PET-MAD, first guess at the structure, which DFT may not use (36 atoms): 20 s on 4 vCPUs (Intel Xeon).", "r²SCAN single point, 2 runs (36 atoms): 12 s (24 k-points, spin-polarised) and 25 s (90 k-points) on 16 vCPUs (AMD EPYC).", "r²SCAN relaxation (36 atoms, 24 k-points, 5 steps): 16 s on 16 vCPUs (AMD EPYC).", "r²SCAN single point with band energies, 2 runs (36 atoms, 24 k-points): 12 s (bands at 10 k-points) and 28 s (bands at 64 k-points) on 16 vCPUs (AMD EPYC).", "Together these used 26 vCPU-minutes."]}}